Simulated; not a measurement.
{"formula": "BN", "space_group": "F-43m", "property": "the elastic constants, and the bulk, shear and Young's moduli", "method": {"name": "small strains, starting from the crystal as relaxed in PBEsol", "program": "our DFT code", "run_in": "PBEsol", "as_run": ["Our DFT code strained the relaxed crystal, in PBEsol."], "in_general": "The cell is strained slightly along each independent direction, its atoms are relaxed, and the elastic constants are read from the stresses, in the ground state's own method and magnetic order. The moduli are Hill's means for a dense polycrystal at 0 K. They say how a perfect crystal gives at first, and nothing of when it yields or breaks. Our DFT code, VASP or ABINIT gives the forces and stresses, and our own scripts fit the constants to them. Outside our DFT code they also relax the atoms, and they correct VASP's stress for its cutoff."}, "notes": ["Our DFT code strained the relaxed crystal, in PBEsol."], "values": {"bulk_modulus_in_GPa": 386, "shear_modulus_in_GPa": 388, "Young's_modulus_in_GPa": 872}, "structure": {"cell": {"a": 3.606}, "sites": [["B", "4a", 0, 0, 0], ["N", "4c", 0.25, 0.25, 0.25]], "relaxed_in": "PBEsol", "starting_structure": "a measured one from the Crystallography Open Database"}, "notes_on_the_results": {"notes": ["Elastic constants in GPa (atoms relaxed under strains of about 1%): C₁₁ = 793, C₁₂ = 183, C₄₄ = 456.", "A polycrystal, by Hill's mean: bulk modulus 386 GPa, shear modulus 388 GPa, Young's modulus 872 GPa, Poisson's ratio 0.12."]}, "run_times": {"this_calculation": ["Our DFT code, PBEsol relaxation in a fixed cell for the elastic constants, 2 runs (2 atoms, 11×11×11 k-mesh, 3 steps): 3 to 11 s each on 4 vCPUs (Intel Xeon)."]}}